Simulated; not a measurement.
{"formula": "Fe3Ni4", "space_group": "Immm", "property": "magnetic moments under pressure", "method": {"name": "r²SCAN, from cells of slightly less and more volume with the shape and atoms relaxed, at 0 K", "program": "dft", "known_error": "In our tests of r²SCAN on three strongly magnetic metals, the net moment's fall with pressure was within 12% of the measured one in two of them, but three times too small in YFe₂, and in 29 crystals whose d ln m/d ln V was 1 or more, another meta-GGA found no magnetic order in half, and typically differed by a factor of two in the rest."}, "notes": ["The remaining notes are on the crystal's structure and ground state.", "r²SCAN puts the magnetic metals Cr, Fe and Co too low in energy beside many of their compounds, so one that has been made can seem unstable, most of all where that element is among its competing phases.", "r²SCAN can give a metal moments that are too large, or that the real one lacks, and can choose the wrong order."], "structure": {"cell": {"a": 2.509, "b": 3.49, "c": 17.741}, "sites": [["Fe", "2a", 0, 0, 0], ["Fe", "4i", 0, 0, 0.1452], ["Ni", "4i", 0, 0, 0.2857], ["Ni", "4i", 0, 0, 0.4286]], "relaxed_in": "r²SCAN", "starting_structure": "a calculated one from the Alexandria database"}, "values": {"log_moment_slope_with_log_volume": 0.54, "hydrostatic_bulk_modulus_GPa": 196}, "ground_state": {"method": "r²SCAN", "program": "dft", "energy_above_hull_meV_per_atom": 21, "magnetic_order": "ferromagnetic"}, "notes_on_the_results": {"notes": ["With 2% less and more volume (steps of 0.02 in ln V), and the shape and atoms relaxed, in the same magnetic order, the pressure changes by +4.09 and −3.74 GPa, which is a bulk modulus of 196 GPa. Each 1% of volume changes a by 0.35%, b by 0.25% and c by 0.41%.", "The integral of the spin density's size, which is 1.88 μB per atom, changes by −1.09% when squeezed and by +1.05% when stretched, so d ln m/d ln V is 0.54. The net moment changes by −0.107 and +0.104 μB per formula unit."]}, "run_times": {"this_property": ["r²SCAN relaxation in a fixed cell, 8 runs (7 atoms, 1,280 k-points, spin-polarised, 3 steps): 26 to 35 s each on 16 vCPUs (AMD EPYC), summing to 4.1 min."]}}